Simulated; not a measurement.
{"formula": "Pt3Zn10", "space_group": "Cm", "property": "relaxed structure and formation energy", "method": {"name": "r²SCAN", "program": "our DFT code", "known_error": "On alloys and other crystals with few anions or none in our tests, it missed measured formation enthalpies by 0.05 eV per atom and volumes by 1.5% on average. Its competing phases and elements may have used any of our builds. Put on one zero, their energies agreed within 0.13 meV per atom in nine of ten, but about one magnetic run in fifty ended in another state."}, "notes": ["A learned potential took the relaxation's first steps, and DFT finished it. No distortion of lower symmetry was looked for, except any that an order of spins or orbitals brings, so the crystal may be unstable against one.", "The values with spin–orbit coupling rest on a further run, with no atom moved. All the others leave it out. In our tests on six compounds, our DFT code and VASP differed by 0.01 eV per atom on average in the coupling's effect on the formation energy.", "The hull is built from a list of measured and predicted phases of these elements, in the same method. Most of those were relaxed by a learned potential and then loosely by DFT, which in a few left the potential's cell as it was.", "In our tests the cohesive energies of 22 transition metals missed by 0.4 eV per atom on average, and a compound carries its elements' errors in proportion.", "The states at the Fermi level are averaged over about 0.1 eV.", "A label such as Pt1 counts that element's sites, in the structure's order.", "The formation energy is relative to fcc Pt and hcp Zn.", "Our list of phases has no other structure of this formula, so none was compared."], "values": {"formation_energy_eV_per_atom": -0.406, "energy_above_hull_meV_per_atom": 8, "cohesive_energy_eV_per_atom": 2.85, "band_gap_eV": 0.0, "states_at_fermi_level_per_eV_per_atom": 0.23, "unenhanced_sommerfeld_coefficient_mJ_per_K2_per_mol_of_atoms": 0.55, "density_g_per_cm3": 11.05, "volume_Å3_per_atom": 14.32, "magnetic_order": "none", "formation_energy_with_spin_orbit_eV_per_atom": -0.393, "band_gap_with_spin_orbit_eV": 0.0, "states_at_fermi_level_with_spin_orbit_per_eV_per_atom": 0.24, "dimensions_of_bonding": 3, "is_polar": true, "nearest_neighbours_Å": {"Pt–Zn": 2.53, "Zn–Zn": 2.54}, "neighbours": {"Pt1 and Pt4": "11 Zn at 2.53 to 3.11 Å and 2 Pt at 2.98 Å", "Pt2": "12 Zn at 2.63 to 2.75 Å [icosahedron]", "Pt3": "11 Zn at 2.54 to 2.75 Å and 1 Pt at 2.98 Å", "Zn1": "11 Zn at 2.54 to 3.05 Å and 2 Pt at 2.74 and 2.75 Å", "Zn2": "9 Zn (6 at 2.57 to 2.68 and 3 at 3.20 to 3.23 Å) and 4 Pt (1 at 2.65, 1 at 2.66 and 2 at 2.77 Å)", "Zn3": "7 Zn at 2.57 to 2.84 Å and 5 Pt (2 at 2.72, 2 at 2.74 and 1 at 2.79 Å) [icosahedron]", "Zn4": "9 Zn at 2.62 to 3.04 Å and 4 Pt (1 at 2.66, 2 at 2.67 and 1 at 3.11 Å)", "Zn5": "2 Pt at 2.53 and 2.63 Å and 9 Zn at 2.60 to 2.95 Å", "Zn6": "11 Zn (10 at 2.54 to 2.84 and 1 at 3.23 Å) and 2 Pt at 2.75 Å", "Zn7": "3 Pt (1 at 2.53 and 2 at 2.68 Å) and 10 Zn at 2.60 to 3.11 Å", "Zn8": "3 Pt (1 at 2.57, 1 at 2.67 and 1 at 2.75 Å) and 9 Zn at 2.60 to 3.18 Å", "Zn9": "8 Zn at 2.60 to 3.04 Å and 4 Pt at 2.66 to 2.73 Å", "Zn10": "8 Zn at 2.63 to 3.04 Å and 3 Pt (1 at 2.63, 1 at 2.65 and 1 at 2.70 Å)", "Zn11": "3 Pt (2 at 2.54 and 1 at 2.65 Å) and 9 Zn at 2.62 to 3.18 Å", "Zn12": "4 Pt at 2.54 to 2.78 Å and 7 Zn at 2.58 to 3.07 Å", "Zn13": "7 Zn at 2.58 to 2.84 Å and 4 Pt at 2.63 to 3.03 Å"}, "lowest_mixture_of_other_formulas": [{"formula": "PtZn3", "space_group": "I4/mmm", "share_of_atoms": 0.8, "formation_energy_eV_per_atom": -0.441, "structure_is_from": "the Materials Project"}, {"formula": "Pt2Zn11", "space_group": "I-43m", "share_of_atoms": 0.2, "formation_energy_eV_per_atom": -0.306, "structure_is_by_analogy": true}], "energy_above_that_mixture_meV_per_atom": 8}, "structure": {"cell": {"a": 9.048, "b": 12.83, "c": 7.797, "beta": 124.63}, "sites": [["Pt", "2a", 0, 0, 0], ["Pt", "2a", 0.3705, 0, 0.6811], ["Pt", "4b", 0.0561, 0.3283, 0.3686], ["Pt", "4b", 0.1888, 0.1844, 0.9767], ["Zn", "2a", 0.012, 0, 0.359], ["Zn", "2a", 0.1211, 0, 0.7588], ["Zn", "2a", 0.3635, 0, 0.1536], ["Zn", "2a", 0.6142, 0, 0.593], ["Zn", "2a", 0.7142, 0, 0.9873], ["Zn", "2a", 0.72, 0, 0.336], ["Zn", "4b", 0.0359, 0.3234, 0.6987], ["Zn", "4b", 0.1793, 0.1717, 0.619], ["Zn", "4b", 0.2534, 0.1113, 0.3394], ["Zn", "4b", 0.314, 0.31, 0.3095], ["Zn", "4b", 0.369, 0.3659, 0.6874], ["Zn", "4b", 0.4325, 0.318, 0.0663], ["Zn", "4b", 0.4865, 0.1312, 0.992]], "relaxed_in": "r²SCAN", "before_relaxation": {"source": "a guess, made by putting other elements into another crystal's structure, and relaxing or resizing it with learned potentials", "space_group": "Cm", "cell": {"a": 9.06, "b": 12.84, "c": 7.804, "beta": 124.68}, "sites": [["Pt", "2a", 0, 0, 0], ["Pt", "2a", 0.3645, 0, 0.676], ["Pt", "4b", 0.0516, 0.3289, 0.3629], ["Pt", "4b", 0.1849, 0.1836, 0.9731], ["Zn", "2a", 0.008, 0, 0.3543], ["Zn", "2a", 0.1156, 0, 0.753], ["Zn", "2a", 0.3617, 0, 0.1506], ["Zn", "2a", 0.6087, 0, 0.5877], ["Zn", "2a", 0.7112, 0, 0.9836], ["Zn", "2a", 0.7189, 0, 0.3351], ["Zn", "4b", 0.0365, 0.3245, 0.6973], ["Zn", "4b", 0.1748, 0.1721, 0.6157], ["Zn", "4b", 0.2498, 0.1125, 0.3373], ["Zn", "4b", 0.3114, 0.3112, 0.3061], ["Zn", "4b", 0.3649, 0.3644, 0.684], ["Zn", "4b", 0.4241, 0.3189, 0.0591], ["Zn", "4b", 0.4836, 0.1319, 0.9872]]}}, "notes_on_the_results": {"notes": ["The relaxed crystal is itself among the listed phases, one built by analogy with a form of Pd₃Zn₁₀.", "No lower state came from starting with parallel spins."]}, "run_times": {"relaxation_and_ground_state": ["The learned potential PET-MAD, first guess at the structure, which DFT may not use (26 atoms): 14 s on 4 vCPUs (AMD EPYC).", "Our DFT code, r²SCAN single point, 5 runs (26 atoms): from 15 s (3×3×3 k-mesh, spin-polarised) to 1.9 min (256 k-points) on 16 vCPUs (Intel Xeon), summing to 4.0 min.", "Our DFT code, r²SCAN relaxation, 2 runs (26 atoms): 45 s (96 k-points, 5 steps) and 84 s (256 k-points, 3 steps) on 16 vCPUs (Intel Xeon).", "Our DFT code, r²SCAN single point with band energies (26 atoms, 108 k-points, bands at 193 k-points): 1.9 min on 16 vCPUs (Intel Xeon).", "Our DFT code, r²SCAN single point with density of states (26 atoms, 60 k-points, 480-point k-mesh for the density of states): 70 s on 16 vCPUs (Intel Xeon).", "Our DFT code, r²SCAN+SOC single point with density of states (26 atoms, 60 k-points, 480-point k-mesh for the density of states): 4.5 min on 16 vCPUs (Intel Xeon).", "Together these used 3.7 vCPU-hours."]}}